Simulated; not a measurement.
{"formula": "Y3Fe7Al2", "space_group": "R-3m", "property": "magnetic moments under pressure", "method": {"name": "r²SCAN, from cells of slightly less and more volume with the shape and atoms relaxed, at 0 K", "program": "dft", "known_error": "In our tests of r²SCAN on three strongly magnetic metals, the net moment's fall with pressure was within 12% of the measured one in two of them, but three times too small in YFe₂, and in 29 crystals whose d ln m/d ln V was 1 or more, another meta-GGA found no magnetic order in half, and typically differed by a factor of two in the rest."}, "notes": ["The remaining notes are on the crystal's structure and ground state.", "r²SCAN puts the magnetic metals Cr, Fe and Co too low in energy beside many of their compounds, so one that has been made can seem unstable, most of all where that element is among its competing phases.", "r²SCAN can give a metal moments that are too large, or that the real one lacks, and can choose the wrong order."], "structure": {"cell": {"a": 5.226, "c": 24.727}, "sites": [["Y", "3a", 0, 0, 0], ["Y", "6c", 0, 0, 0.1411], ["Fe", "3b", 0, 0, 0.5], ["Fe", "18h", 0.1639, 0.8361, 0.4165], ["Al", "6c", 0, 0, 0.332]], "relaxed_in": "r²SCAN", "starting_structure": "a calculated one from the Alexandria database"}, "values": {"log_moment_slope_with_log_volume": 0.96, "hydrostatic_bulk_modulus_GPa": 93.9}, "ground_state": {"method": "r²SCAN", "program": "dft", "energy_above_hull_meV_per_atom": 39, "magnetic_order": "ferromagnetic"}, "notes_on_the_results": {"notes": ["With 2% less and more volume (steps of 0.02 in ln V), and the shape and atoms relaxed, in the same magnetic order, the pressure changes by +1.95 and −1.80 GPa, which is a bulk modulus of 93.9 GPa. Each 1% of volume changes a by 0.34% and c by 0.31%.", "The integral of the spin density's size, which is 1.93 μB per atom, changes by −2.00% when squeezed and by +1.83% when stretched, so d ln m/d ln V is 0.96. The net moment changes by −0.269 and +0.271 μB per formula unit."]}, "run_times": {"this_property": ["r²SCAN relaxation in a fixed cell, 5 runs (12 atoms, 500 k-points, spin-polarised): from 18 s (1 step) to 33 s (4 steps) on 16 vCPUs, summing to 2.1 min."]}}